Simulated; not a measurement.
{"title": "Selective deposition: Ru(tmm)(CO)₃ [tricarbonyl(trimethylenemethane)ruthenium] on a layer of the inhibitor aniline on bare amorphous HfO₂", "layer": {"each_molecule_binds_by": "aniline → C₆H₆N* + H*", "molecules_in_the_full_cell": 2, "molecules_per_nm2": 1.7, "note": "The layer is taken as given here, whether or not it would form and last at a process's temperature. Its groups differ in their H atoms, and by their shortest bonds the cell has 1 C₆H₇N and 1 C₆H₆N."}, "notation": "A star marks what is bound to the surface, and an inhibitor's group is written as its formula in square brackets.", "series": [{"series": "Selective deposition: Ru(tmm)(CO)₃ [tricarbonyl(trimethylenemethane)ruthenium] on a layer of aniline on each surface", "what_changes": "the surface"}, {"series": "Selective deposition: each precursor on a layer of aniline on bare amorphous HfO₂", "what_changes": "the precursor"}, {"series": "Selective deposition: Ru(tmm)(CO)₃ [tricarbonyl(trimethylenemethane)ruthenium] on a layer of each inhibitor on bare amorphous HfO₂", "what_changes": "the inhibitor"}], "method": {"slab": "The slab was cut from a glass that the learned potential PET-MAD-S 1.6 quenched from the melt, and that r²SCAN+rVV10 relaxed to zero stress. Its lower part is held, and carries three split water molecules. That potential placed the water, and annealed the slab, and r²SCAN+rVV10 then chose among several forms. Learned potentials proposed the layer's packing. For this record DFT relaxed all but the 49 held atoms of the slab's 121 (Hf₂₈C₁₂H₂₀N₂O₅₉), in a periodic cell of 11.05 by 10.82 Å at 92° (1.19 nm²) that is 30 Å high. Those atoms and that height are the full layer's.", "dft": "Plane-wave PAW DFT, with a cutoff of 540 eV (around which the plane waves fade out), the Γ point alone, Gaussian smearing of 0.01 eV and a dipole correction. Each gas is one molecule in a box, at the same cutoff. Structures were converged on r²SCAN+rVV10's own forces, to 0.05 eV/Å, or at worst 0.1, unless a doubt says otherwise, by our optimiser, in which a learned potential only chooses the next point. Each energy is then a single point with a search for lower electronic states, magnetic ones included. The values in HSE06-D3(BJ), optB88-vdW, rev-vdW-DF2 and ωB97M-V are such single points on r²SCAN+rVV10's structures, and not those methods' own minima or saddles.", "search": "The structures were proposed by the potential PET-MAD (PET-MAD-S 1.6, learned from r²SCAN without spin), with D3(BJ) added. For binding, the whole precursor was dropped on the layer from up to 32 starts, and the lowest were briefly annealed with the layer. A reaction's own start counts as bound too, unless the potential's way in to it has a hump that would hinder it. A lower start behind such a hump is noted, or listed as a reaction if it binds by over 1.8 eV. Each search's energies count from the lowest, in DFT, of a few forms of the layer alone, among them any lower one that it had itself made. These reactions were searched, unless a note says otherwise: the sort that is fastest on the clean face and up to two others, at the roomiest places that the layer leaves, and the likeliest of a few sorts of attack on the inhibitor. For each, the precursor was lowered into the layer from up to 32 starts, held with its bonds half made, and annealed. The lowest structures were climbed to saddles, or scanned along those bonds. Where the top was low, the precursor was also drawn back out by stages, to look for a higher point on its way in. DFT then converged the best path's top and its products, but didn't follow the path between them. A saddle has a negative curvature in DFT along the reacting bonds, and may have soft unstable motions besides. Where none was reached, the top is a structure that springs held, without the springs' energy, which can lie above or below the true saddle. Where the way in has a top too, the values are for the one whose free energy at 500 K is estimated to be higher, and each rate takes whichever is higher by its own method and temperature. A second learned potential also annealed some of the best structures, and its structure is used where DFT found that clearly lower. A lower pose or path, or another reaction altogether, may exist.", "states": "All of these are r²SCAN+rVV10's, unless a key names another method. An atom's number is its place in the cell, and a bonded neighbour is any atom within about 1.3 times the sum of the covalent radii, which at a saddle can be a mere contact. Energies count from the surface before the step, with any arriving gas far away. A slab's gap and edges are those of the whole thin slab at its k-points, surface states and underside included, so they aren't the material's own. The dipole is the whole cell's, and is positive where its positive end is on top. The room above a site is the mean distance to the inhibitors' nearest heavy atom from points 1.5, 3 and 4.5 Å above it, each counted up to 6 Å. Positions are those of the precursor and the atoms that hold it, with the vacuum along +z.", "rates": "Rates are by transition-state theory, from each named method's energies on r²SCAN+rVV10's structures, with a value for each temperature. The spread is the range of the methods' logarithms. rev-vdW-DF2 and optB88-vdW are close kin, so their agreement shows little. Gases are ideal, with their translation, rigid rotation, symmetry number and spin. Calculated vibrations are r²SCAN+rVV10's harmonic ones, of the whole molecule and of the surface's light atoms that it engages. A small imaginary one counts as real, and any under 50 cm⁻¹ is raised to that. Estimated vibrations come from a rule of ours, which turns a gas's rigid motions into soft vibrations and is fitted to calculated ones, so their prefactors are only typical ones. On 919 calculated states, most of them outside that fit, it misses the free energy's thermal part by 12% on average (about 13-fold in a rate at 280 °C), and by far more with bulky ligands, so it's shifted to match a like calculated state where there is one. For a bulky precursor that is bonded or reacting on an insulator's layer, that shift instead comes from fits of ours to how tightly its structure is held, made on about 4,000 calculated states. With each face left out in turn, they miss those states' thermal part by 5% on average (about threefold in a rate at 250 °C). They're less sure in the most crowded states, and at a top that is no saddle. Every site is taken to cover 0.2 nm², to match the calculated one, to ignore its neighbours and to trap each molecule that strikes it while it's empty. Desorption follows from that by detailed balance. “At once” marks a constant over kT/h, about 10¹³ s⁻¹, where this theory fails and no spread is given. A reaction's rate is how fast an unreacted site is converted for good, if that were its only reaction. A product can fall back until its by-product leaves, or until a further step uses it up, which is assumed to take a second. Only the time that a site spends unreacted is counted, so a rate can exceed that step's. The rate includes the wait for a molecule, so it can't exceed the collisions, and methods that all reach that limit may still differ on the barrier. Tunnelling, other conformers and a weakly bound molecule's free gliding are left out, so the spread isn't the whole error. These are single steps on an ideal face, and not rates of growth."}, "known_errors": ["This method's transition states missed our check against measurements: r²SCAN+rVV10 put 18 of 19, mostly of small molecules on silicon and metals, lower against the gas than experiments do, and was off by 0.38 eV on average (76% of their mean size, or 3.7 decades in a rate at 250 °C), and rev-vdW-DF2 by 0.30 eV (59%). A second check judged r²SCAN+rVV10's mean errors by pass marks that we fixed beforehand. Its measurements are mostly of small molecules, and its desorptions mostly of weakly bound ones, near 200 K. The 55 free-energy barriers to desorption from metals were 22% off, mostly too high, which passes, but is no better than guessing one value for all (rev-vdW-DF2 was 30% off, mostly too low, and misses). Without Au and Ag r²SCAN+rVV10's error is 32%, which would miss. The 31 on bare oxides and graphite were 18% off, which passes (rev-vdW-DF2 was 29% off, and misses). The 20 prefactors of desorption were 1.5 decades off, mostly too high, which only just passes, but is no better than guessing one value for all. The 16 free-energy barriers to a first reaction on metals were 26% off, mostly too low, which misses (rev-vdW-DF2 was 26% off, mostly too low, and misses). The 14 free-energy barriers to a layer's decomposition on metals were 51% off, mostly too high, which misses, and is no better than guessing one value for all (rev-vdW-DF2 was 50% off, and misses). The worst was four times too high, in a perfect layer that left its fragments no free site, and 3 more layers gave no value. The 10 chances that a precursor reacts at a collision were 4.2 decades off, too high in 8, which misses, and is no better than guessing one value for all (rev-vdW-DF2 was 4.0 decades off, too high in 8, and misses). About half of those references are our estimates from the dose that saturates a face, whereas the calculation is for its best site. The 12 chances that H₂ or CH₄ reacts at a collision with a metal were 1.6 decades off, too high in 12, which passes (rev-vdW-DF2 was 1.0 decades off, too high in 10, and passes). The 43 full layers' densities were 27% off, which misses. On metals the outcome was right for 42 of 43 molecules that react on heating, and 18 of 27 that leave whole, which misses. Another 5 of its slowest cases hadn't ended. No rate was checked for a precursor of Mo, Ru or Hf, on a native oxide, or for any precursor on a layer.", "The layer is one packing in a small periodic cell, on an ideal slab, and a missing molecule repeats in every cell. A real layer has a range of gaps, and boundaries and dirt, and can spread aside to make room. A co-reactant can also change it, as by hydrolysing a silane's remaining ligands. So these numbers don't say whether a real film grows. No barrier in a layer has been checked against a measurement.", "Forty cases on layers were searched again, from another seed and with twice the effort. In r²SCAN+rVV10, 76 bound states moved by 0.06 eV on average (5% of the binding), and three were lower by 0.2 to 0.9 eV. 126 reactions' tops moved by 0.15 eV (13% of their mean distance from the gas's level): 12 were lower by 0.2 to 1.3 eV, and 14 higher by 0.2 to 1.0. So the fastest rate at 250 °C moved over a hundredfold on 17 of 75 faces. Both searches share their potentials and their rules for sites, and can miss the same path.", "Outside the rates, energies are electronic ones, extrapolated to no smearing, with no zero-point, thermal or entropy terms and no spin–orbit coupling. They hold for this slab and coverage, and the slab's size wasn't varied for this case.", "These are calculated steps on ideal slabs, and no forecast of whether or where a film grows, even where the methods agree. A rule that we built on such steps called 22 of 50 published cases of selective deposition rightly (44%), where always saying “no selectivity” gets 25."], "doubts": ["This is one patch of 1.2 nm² of one glass, whose sites differ from each other and from other patches'."], "on_the_full_layer": {"the_layer_alone": {"room_above_the_roomiest_site_Å": 4.0, "gap_eV": {"r²SCAN+rVV10": 3.05, "HSE06-D3(BJ)": 3.83}, "band_edges_from_the_vacuum_eV": {"r²SCAN+rVV10": {"highest_filled": -5.13, "lowest_empty": -2.08}, "HSE06-D3(BJ)": {"highest_filled": -5.53, "lowest_empty": -1.69}}, "dipole_e_Å": 0.04}, "binding": {"value": {"quantity": "adsorption energy of the whole precursor, which is negative where it binds", "eV": {"r²SCAN+rVV10": -0.77, "HSE06-D3(BJ)": -0.9, "optB88-vdW": -0.93, "rev-vdW-DF2": -0.64, "ωB97M-V": -0.83}, "agreement": "The slab's 5 methods with dispersion agree on the sign, and span 0.29 eV, or 38% of r²SCAN+rVV10's value."}, "held_by": "no bond or hydrogen bond, going by distances", "shortest_distances_Å": {"its O to the face's Hf": 3.33}, "height_of_its_Ru_above_the_undisturbed_layer's_highest_heavy_atom_Å": 0.0, "bader_charge_of_the_bound_molecule_e": -0.02}, "reactions": [{"sort": "loss of its CO to the gas", "equation": "Ru(tmm)(CO)₃ → Ru(tmm)(CO)₂* + CO", "outcome": "DFT converged a saddle. On the way in between the inhibitors, the potential found no hump that lay above both its own top of the reaction and a level 1.1 eV under the gas.", "doubts": ["Some of these results are doubtful; see the notes after them."], "values": [{"quantity": "energy of the saddle, from the layer and the gas apart", "eV": {"r²SCAN+rVV10": 1.17, "HSE06-D3(BJ)": 1.13, "optB88-vdW": 0.96, "rev-vdW-DF2": 1.36, "ωB97M-V": 1.0}, "agreement": "The slab's 5 methods with dispersion agree on the sign, and span 0.40 eV, or 34% of r²SCAN+rVV10's value."}, {"quantity": "barrier, from the bound precursor to the saddle", "eV": {"r²SCAN+rVV10": 1.94, "HSE06-D3(BJ)": 2.03, "optB88-vdW": 1.89, "rev-vdW-DF2": 2.0, "ωB97M-V": 1.83}, "agreement": "The slab's 5 methods with dispersion span 0.20 eV, or 10% of r²SCAN+rVV10's value."}, {"quantity": "that top less the same reaction's on the clean face, each from its own reactants apart, in its own cell and at its own best site, which needn't be the same one", "eV": {"r²SCAN+rVV10": 1.03, "HSE06-D3(BJ)": 0.9, "optB88-vdW": 0.83, "rev-vdW-DF2": 0.93, "ωB97M-V": 0.85}, "agreement": "The slab's 5 methods with dispersion agree on the sign, and span 0.20 eV, or 19% of r²SCAN+rVV10's value."}, {"quantity": "reaction energy with all the products on the surface, from the layer and the gas apart", "eV": {"r²SCAN+rVV10": 0.54, "HSE06-D3(BJ)": 0.45, "optB88-vdW": 0.4, "rev-vdW-DF2": 0.8, "ωB97M-V": 0.26}, "agreement": "The slab's 5 methods with dispersion agree on the sign, and span 0.54 eV, or 100% of r²SCAN+rVV10's value."}, {"quantity": "reaction energy with its last product in the gas, from the layer and the gas apart", "eV": {"r²SCAN+rVV10": 0.66, "HSE06-D3(BJ)": 0.5, "optB88-vdW": 0.51, "rev-vdW-DF2": 0.78, "ωB97M-V": 0.38}, "agreement": "The slab's 5 methods with dispersion agree on the sign, and span 0.40 eV, or 61% of r²SCAN+rVV10's value."}], "states": [{"state": "the reaction's top", "energy_eV": 1.17, "lengths_Å": {"Ru122–O77": 2.64, "Ru122–C137": 2.59}, "height_of_its_Ru_above_the_undisturbed_layer's_highest_heavy_atom_Å": -1.2, "bonded_neighbours_Å": {"O77": "Hf73 1.97, Hf74 1.99", "Ru122": "C133 1.88, C135 1.89, C124 2.08, C123 2.14, C125 2.27, C126 2.33", "C137": "O138 1.14"}, "bader_charges_e": {"O77": -1.29, "Ru122": 0.88, "C137": 1.13}, "gap_eV": {"r²SCAN+rVV10": 2.17, "HSE06-D3(BJ)": 2.97}, "dipole_e_Å": -0.09}, {"state": "the products on the surface", "energy_eV": 0.54, "lengths_Å": {"Ru122–O77": 2.19, "Ru122–C137": 3.6}, "height_of_its_Ru_above_the_undisturbed_layer's_highest_heavy_atom_Å": -1.4, "bonded_neighbours_Å": {"O77": "Hf73 1.96, Hf74 2.02, Ru122 2.19", "Ru122": "C135 1.88, C133 1.88, C124 2.08, C123 2.17, C125 2.26, C126 2.28, O77 2.19", "C137": "O138 1.14"}, "bader_charges_e": {"O77": -1.29, "Ru122": 0.89, "C137": 1.2}, "gap_eV": {"r²SCAN+rVV10": 2.68, "HSE06-D3(BJ)": 3.45}, "dipole_e_Å": -0.1}, {"state": "the surface without what leaves", "energy_eV": 0.66, "lengths_Å": {"Ru122–O77": 2.17}, "height_of_its_Ru_above_the_undisturbed_layer's_highest_heavy_atom_Å": -1.4, "bonded_neighbours_Å": {"O77": "Hf73 1.96, Hf74 2.02, Ru122 2.17", "Ru122": "C135 1.87, C133 1.88, C124 2.08, C123 2.17, C125 2.26, C126 2.27, O77 2.17"}, "bader_charges_e": {"O77": -1.29, "Ru122": 0.89}, "gap_eV": {"r²SCAN+rVV10": 2.71, "HSE06-D3(BJ)": 3.48}, "dipole_e_Å": -0.13}], "positions_Å": {"the reaction's top": "Hf73 7.99 -0.04 15.25; Hf74 5.00 1.25 16.20; O77 6.63 0.20 16.65; Ru122 6.75 -0.84 19.07; C123 7.89 -1.45 20.77; C124 8.18 -2.25 19.60; C125 8.84 -1.54 18.55; C126 7.13 -3.14 19.24; H127 7.31 -1.90 21.56; H128 8.61 -0.71 21.08; H129 8.96 -2.05 17.60; H130 9.62 -0.83 18.80; H131 7.18 -3.70 18.32; H132 6.54 -3.58 20.03; C133 7.12 0.97 19.39; O134 7.39 2.01 19.79; C135 5.06 -0.67 19.90; O136 4.08 -0.50 20.47; C137 5.54 -2.05 17.12; O138 5.92 -2.66 16.23"}, "notes_on_the_results": {"doubts": ["Its saddle wasn't followed down to the reactants and the products."]}}, {"sort": "an attack at a lone pair of the inhibitor's N", "equation": "[C₆H₆N]* + Ru(tmm)(CO)₃ → [C₆H₆N]Ru(tmm)(CO)₂* + CO"}], "not_searched": ["The layer leaves no site for a reaction in which its C bonds to the face's O."], "rates": {"celsius": [150, 250, 350], "gas_pressure_Pa": 10, "log10_collisions_with_a_site_per_second": [4.2, 4.2, 4.1], "the_whole_molecule": {"vibrations": "estimated", "entropy_of_adsorption_J_per_mol_K_at_250_C_and_1_bar": -184, "desorption": {"log10_prefactor_per_second_at_250_C": 17.6, "arrhenius_activation_energy_eV_at_250_C": {"r²SCAN+rVV10": 0.66, "rev-vdW-DF2": 0.53, "optB88-vdW": 0.81, "HSE06-D3(BJ)": 0.79, "ωB97M-V": 0.72}, "log10_rate_constant_per_second": {"r²SCAN+rVV10": [9.7, 11.2, 12.2], "rev-vdW-DF2": [11.2, 12.5, "at once"], "optB88-vdW": [7.8, 9.7, 11.0], "HSE06-D3(BJ)": [8.1, 9.9, 11.1], "ωB97M-V": [8.9, 10.6, 11.7], "spread": [3.4, 2.8, null]}}, "log10_share_of_sites_taken_if_it_did_not_react": {"r²SCAN+rVV10": [-5.4, -7.0, -8.1], "rev-vdW-DF2": [-7.0, -8.3, -9.1], "optB88-vdW": [-3.6, -5.6, -6.8], "HSE06-D3(BJ)": [-3.9, -5.8, -7.0], "ωB97M-V": [-4.7, -6.4, -7.6], "spread": [3.4, 2.7, 2.3]}}, "reactions": [{"equation": "Ru(tmm)(CO)₃ → Ru(tmm)(CO)₂* + CO", "vibrations": "estimated", "over_its_transition_state_from_the_bound_molecule": {"log10_prefactor_per_second_at_250_C": 12.9, "arrhenius_activation_energy_eV_at_250_C": {"r²SCAN+rVV10": 1.92, "rev-vdW-DF2": 1.97, "optB88-vdW": 1.86, "HSE06-D3(BJ)": 2.0, "ωB97M-V": 1.8}, "log10_rate_constant_per_second": {"r²SCAN+rVV10": [-9.9, -5.6, -2.6], "rev-vdW-DF2": [-10.6, -6.1, -3.0], "optB88-vdW": [-9.2, -5.0, -2.1], "HSE06-D3(BJ)": [-10.9, -6.4, -3.3], "ωB97M-V": [-8.5, -4.5, -1.7], "spread": [2.4, 1.9, 1.6]}}, "log10_reverse_rate_constant_per_second": {"r²SCAN+rVV10": [5.2, 6.5, 7.5], "rev-vdW-DF2": [6.0, 7.2, 8.1], "optB88-vdW": [6.0, 7.3, 8.1], "HSE06-D3(BJ)": [4.6, 6.1, 7.1], "ωB97M-V": [4.0, 5.6, 6.7], "spread": [2.0, 1.7, 1.4]}, "desorption_of_its_by_product": "at once", "log10_chance_that_a_colliding_molecule_reacts_before_it_leaves": {"r²SCAN+rVV10": [-19.6, -16.8, -14.8], "rev-vdW-DF2": [-21.8, -18.6, -16.3], "optB88-vdW": [-17.1, -14.7, -13.1], "HSE06-D3(BJ)": [-19.1, -16.3, -14.4], "ωB97M-V": [-17.5, -15.1, -13.4], "spread": [4.7, 3.9, 3.2]}, "log10_rate_per_site_per_second_if_it_were_the_only_reaction": {"r²SCAN+rVV10": [-15.4, -12.6, -10.7], "rev-vdW-DF2": [-17.6, -14.4, -12.2], "optB88-vdW": [-12.9, -10.6, -9.0], "HSE06-D3(BJ)": [-14.8, -12.2, -10.3], "ωB97M-V": [-13.3, -10.9, -9.2], "spread": [4.7, 3.8, 3.2]}}, {"equation": "[C₆H₆N]* + Ru(tmm)(CO)₃ → [C₆H₆N]Ru(tmm)(CO)₂* + CO, where the inhibitor's group is in square brackets", "vibrations": "estimated", "over_its_transition_state_from_the_bound_molecule": {"log10_prefactor_per_second_at_250_C": 12.7, "log10_rate_constant_per_second": {"r²SCAN+rVV10": [-14.0, -8.9, -5.5], "rev-vdW-DF2": [-13.9, -8.8, -5.3], "optB88-vdW": [-12.7, -7.8, -4.5], "HSE06-D3(BJ)": [-14.2, -9.0, -5.5], "ωB97M-V": [-11.9, -7.2, -4.0], "spread": [2.3, 1.8, 1.5]}}, "log10_rate_per_site_per_second_if_it_were_the_only_reaction": {"r²SCAN+rVV10": [-19.5, -15.9, -13.5], "rev-vdW-DF2": [-20.9, -17.1, -14.5], "optB88-vdW": [-16.3, -13.4, -11.4], "HSE06-D3(BJ)": [-18.1, -14.8, -12.6], "ωB97M-V": [-16.7, -13.7, -11.6], "spread": [4.6, 3.7, 3.1]}}]}}, "on_the_layer_with_one_molecule_missing": {"the_layer_alone": {"room_above_the_roomiest_site_Å": 5.6, "gap_eV": {"r²SCAN+rVV10": 2.72, "HSE06-D3(BJ)": 3.46}, "band_edges_from_the_vacuum_eV": {"r²SCAN+rVV10": {"highest_filled": -5.27, "lowest_empty": -2.56}, "HSE06-D3(BJ)": {"highest_filled": -5.67, "lowest_empty": -2.21}}, "dipole_e_Å": -0.19}, "binding": {"value": {"quantity": "adsorption energy of the whole precursor, which is negative where it binds", "eV": {"r²SCAN+rVV10": -1.12, "HSE06-D3(BJ)": -1.14, "optB88-vdW": -1.11, "rev-vdW-DF2": -0.85, "ωB97M-V": -1.13}, "agreement": "The slab's 5 methods with dispersion agree on the sign, and span 0.29 eV, or 26% of r²SCAN+rVV10's value."}, "held_by": "bonding of its O to the face's Hf", "shortest_distances_Å": {"its O to the face's Hf": 2.35}, "height_of_its_Ru_above_the_undisturbed_layer's_highest_heavy_atom_Å": 0.3, "bader_charge_of_the_bound_molecule_e": 0.0, "notes_on_the_results": {"doubts": ["The search met a form of the layer that lies 0.17 eV below the one that it was given, and its energies count from that."]}}, "reactions": [{"sort": "loss of its CO to the gas", "equation": "Ru(tmm)(CO)₃ → Ru(tmm)(CO)₂* + CO", "outcome": "DFT converged a saddle, which in the learned potential leads from the whole precursor to the products. On the way in between the inhibitors, the potential found no hump that lay above both its own top of the reaction and a level 1.1 eV under the gas.", "values": [{"quantity": "energy of the saddle, from the layer and the gas apart", "eV": {"r²SCAN+rVV10": 0.3, "HSE06-D3(BJ)": 0.18, "optB88-vdW": 0.25, "rev-vdW-DF2": 0.61, "ωB97M-V": -0.01}, "agreement": "The slab's 5 methods with dispersion lie on both sides of zero, and span 0.62 eV, or 207% of r²SCAN+rVV10's value."}, {"quantity": "barrier, from the bound precursor to the saddle", "eV": {"r²SCAN+rVV10": 1.42, "HSE06-D3(BJ)": 1.32, "optB88-vdW": 1.36, "rev-vdW-DF2": 1.46, "ωB97M-V": 1.12}, "agreement": "The slab's 5 methods with dispersion span 0.34 eV, or 24% of r²SCAN+rVV10's value."}, {"quantity": "that top less the same reaction's on the clean face, each from its own reactants apart, in its own cell and at its own best site, which needn't be the same one", "eV": {"r²SCAN+rVV10": 0.16, "HSE06-D3(BJ)": -0.05, "optB88-vdW": 0.11, "rev-vdW-DF2": 0.18, "ωB97M-V": -0.15}, "agreement": "The slab's 5 methods with dispersion disagree on the sign, and span 0.33 eV, or 206% of r²SCAN+rVV10's value."}, {"quantity": "reaction energy with all the products on the surface, from the layer and the gas apart", "eV": {"r²SCAN+rVV10": -0.17, "HSE06-D3(BJ)": -0.2, "optB88-vdW": -0.15, "rev-vdW-DF2": 0.22, "ωB97M-V": -0.44}, "agreement": "The slab's 5 methods with dispersion disagree on the sign, and span 0.66 eV, or 388% of r²SCAN+rVV10's value."}, {"quantity": "reaction energy with its last product in the gas, from the layer and the gas apart", "eV": {"r²SCAN+rVV10": 0.32, "HSE06-D3(BJ)": 0.23, "optB88-vdW": 0.33, "rev-vdW-DF2": 0.62, "ωB97M-V": -0.02}, "agreement": "The slab's 5 methods with dispersion lie on both sides of zero, and span 0.64 eV, or 200% of r²SCAN+rVV10's value."}], "states": [{"state": "the reaction's top", "energy_eV": 0.3, "lengths_Å": {"Ru108–O82": 2.99, "Ru108–C123": 2.95}, "height_of_its_Ru_above_the_undisturbed_layer's_highest_heavy_atom_Å": -1.0, "bonded_neighbours_Å": {"O82": "H107 0.97, Hf74 2.19, Hf64 2.23", "Ru108": "C119 1.89, C121 1.89, C110 2.06, C109 2.14, C111 2.30, C112 2.30", "C123": "O124 1.13"}, "bader_charges_e": {"O82": -1.31, "Ru108": 0.82, "C123": 1.16}, "gap_eV": {"r²SCAN+rVV10": 1.5, "HSE06-D3(BJ)": 2.24}, "dipole_e_Å": 0.17}, {"state": "the products on the surface", "energy_eV": -0.17, "lengths_Å": {"Ru108–O82": 2.34, "Ru108–C123": 4.24}, "height_of_its_Ru_above_the_undisturbed_layer's_highest_heavy_atom_Å": -1.2, "bonded_neighbours_Å": {"O82": "H107 0.97, Hf64 2.29, Hf74 2.35, Ru108 2.34", "Ru108": "C119 1.86, C121 1.87, C110 2.07, C109 2.16, C112 2.26, C111 2.39, O82 2.34", "C123": "O124 1.12, Hf71 2.57"}, "bader_charges_e": {"O82": -1.28, "Ru108": 0.91, "C123": 1.18}, "gap_eV": {"r²SCAN+rVV10": 2.02, "HSE06-D3(BJ)": 2.8}, "dipole_e_Å": 0.17}, {"state": "the surface without what leaves", "energy_eV": 0.32, "lengths_Å": {"Ru108–O82": 2.34}, "height_of_its_Ru_above_the_undisturbed_layer's_highest_heavy_atom_Å": -1.2, "bonded_neighbours_Å": {"O82": "H107 0.97, Hf64 2.28, Hf74 2.35, Ru108 2.34", "Ru108": "C119 1.86, C121 1.87, C110 2.07, C109 2.16, C112 2.26, C111 2.39, O82 2.34"}, "bader_charges_e": {"O82": -1.28, "Ru108": 0.91}, "gap_eV": {"r²SCAN+rVV10": 2.06, "HSE06-D3(BJ)": 2.85}, "dipole_e_Å": 0.1}], "positions_Å": {"the reaction's top": "Hf64 2.28 10.13 14.72; Hf74 4.74 12.11 16.22; O82 3.04 10.83 16.70; Hf84 2.04 6.82 15.45; H107 2.34 11.05 17.33; Ru108 3.13 8.22 18.16; C109 3.93 6.57 19.25; C110 2.50 6.66 19.35; C111 1.81 6.34 18.12; C112 2.01 7.74 20.11; H113 4.53 6.86 20.11; H114 4.37 5.81 18.62; H115 0.74 6.51 18.10; H116 2.13 5.41 17.65; H117 0.96 7.98 20.09; H118 2.57 8.07 20.98; C119 4.44 8.18 16.80; O120 5.38 8.20 16.14; C121 4.10 9.59 19.02; O122 4.69 10.40 19.58; C123 0.69 9.88 18.29; O124 -0.38 9.59 18.49"}, "notes_on_the_results": {"doubts": ["The search met a form of the layer that lies 0.17 eV below the one that it was given, and its energies count from that."]}}, {"sort": "an attack at a lone pair of the inhibitor's N", "equation": "[C₆H₆N]* + Ru(tmm)(CO)₃ → [C₆H₆N]Ru(tmm)(CO)₂* + CO", "outcome": "DFT converged a saddle. On the way in between the inhibitors, the potential found no hump that lay above both its own top of the reaction and a level 1.1 eV under the gas.", "doubts": ["Some of these results are doubtful; see the notes after them."], "values": [{"quantity": "energy of the saddle, from the layer and the gas apart", "eV": {"r²SCAN+rVV10": 0.53, "HSE06-D3(BJ)": 0.55, "optB88-vdW": 0.45, "rev-vdW-DF2": 0.75, "ωB97M-V": 0.46}, "agreement": "The slab's 5 methods with dispersion agree on the sign, and span 0.30 eV, or 57% of r²SCAN+rVV10's value."}, {"quantity": "barrier, from the bound precursor to the saddle", "eV": {"r²SCAN+rVV10": 1.65, "HSE06-D3(BJ)": 1.69, "optB88-vdW": 1.56, "rev-vdW-DF2": 1.6, "ωB97M-V": 1.59}, "agreement": "The slab's 5 methods with dispersion span 0.13 eV, or 8% of r²SCAN+rVV10's value."}, {"quantity": "reaction energy with all the products on the surface, from the layer and the gas apart", "eV": {"r²SCAN+rVV10": -0.16, "HSE06-D3(BJ)": -0.26, "optB88-vdW": -0.22, "rev-vdW-DF2": 0.13, "ωB97M-V": -0.5}, "agreement": "The slab's 5 methods with dispersion disagree on the sign, and span 0.63 eV, or 394% of r²SCAN+rVV10's value."}, {"quantity": "reaction energy with its last product in the gas, from the layer and the gas apart", "eV": {"r²SCAN+rVV10": 0.07, "HSE06-D3(BJ)": 0.0, "optB88-vdW": 0.04, "rev-vdW-DF2": 0.3, "ωB97M-V": -0.25}, "agreement": "The slab's 5 methods with dispersion disagree on the sign, and span 0.55 eV, about a value near zero."}], "states": [{"state": "the reaction's top", "energy_eV": 0.53, "lengths_Å": {"Ru108–N94": 2.92, "Ru108–C119": 2.64}, "height_of_its_Ru_above_the_undisturbed_layer's_highest_heavy_atom_Å": 0.4, "bonded_neighbours_Å": {"N94": "H101 1.01, C95 1.39, Hf79 2.18", "Ru108": "C123 1.82, C121 1.91, C110 2.08, C112 2.14, C111 2.26, C109 2.32", "C119": "O120 1.14"}, "bader_charges_e": {"N94": -1.29, "Ru108": 0.9, "C119": 1.11}, "gap_eV": {"r²SCAN+rVV10": 2.29, "HSE06-D3(BJ)": 3.04}, "dipole_e_Å": 0.13}, {"state": "the products on the surface", "energy_eV": -0.16, "lengths_Å": {"Ru108–N94": 2.32, "Ru108–C119": 6.03}, "height_of_its_Ru_above_the_undisturbed_layer's_highest_heavy_atom_Å": 0.0, "bonded_neighbours_Å": {"N94": "H101 1.02, C95 1.41, Hf79 2.29, Ru108 2.32", "Ru108": "C123 1.80, C121 1.91, C110 2.08, C112 2.19, C111 2.25, C109 2.28, N94 2.32", "C119": "O120 1.13"}, "bader_charges_e": {"N94": -1.24, "Ru108": 0.94, "C119": 1.24}, "gap_eV": {"r²SCAN+rVV10": 3.37, "HSE06-D3(BJ)": 4.19}, "dipole_e_Å": -0.12}, {"state": "the surface without what leaves", "energy_eV": 0.07, "lengths_Å": {"Ru108–N94": 2.32}, "height_of_its_Ru_above_the_undisturbed_layer's_highest_heavy_atom_Å": 0.0, "bonded_neighbours_Å": {"N94": "H101 1.02, C95 1.41, Hf79 2.29, Ru108 2.32", "Ru108": "C123 1.80, C121 1.91, C110 2.08, C112 2.19, C111 2.25, C109 2.28, N94 2.32"}, "bader_charges_e": {"N94": -1.24, "Ru108": 0.94}, "gap_eV": {"r²SCAN+rVV10": 3.36, "HSE06-D3(BJ)": 4.15}, "dipole_e_Å": -0.14}], "notes_on_the_results": {"doubts": ["Its saddle wasn't followed down to the reactants and the products.", "The search met a form of the layer that lies 0.17 eV below the one that it was given, and its energies count from that."]}}], "not_searched": ["The layer leaves no site for a reaction in which its C bonds to the face's O."], "rates": {"celsius": [150, 250, 350], "gas_pressure_Pa": 10, "log10_collisions_with_a_site_per_second": [4.2, 4.2, 4.1], "the_whole_molecule": {"vibrations": "estimated", "entropy_of_adsorption_J_per_mol_K_at_250_C_and_1_bar": -169, "desorption": {"log10_prefactor_per_second_at_250_C": 16.8, "arrhenius_activation_energy_eV_at_250_C": {"r²SCAN+rVV10": 1.02, "rev-vdW-DF2": 0.74, "optB88-vdW": 1.01, "HSE06-D3(BJ)": 1.03, "ωB97M-V": 1.02}, "log10_rate_constant_per_second": {"r²SCAN+rVV10": [4.7, 7.0, 8.6], "rev-vdW-DF2": [7.9, 9.6, 10.8], "optB88-vdW": [4.8, 7.1, 8.7], "HSE06-D3(BJ)": [4.5, 6.9, 8.5], "ωB97M-V": [4.6, 7.0, 8.5], "spread": [3.4, 2.7, 2.3]}}, "log10_share_of_sites_taken_if_it_did_not_react": {"r²SCAN+rVV10": [-0.6, -2.8, -4.4], "rev-vdW-DF2": [-3.7, -5.5, -6.6], "optB88-vdW": [-0.7, -2.9, -4.5], "HSE06-D3(BJ)": [-0.5, -2.7, -4.3], "ωB97M-V": [-0.5, -2.8, -4.4], "spread": [3.2, 2.8, 2.3]}}, "reactions": [{"equation": "Ru(tmm)(CO)₃ → Ru(tmm)(CO)₂* + CO", "vibrations": "calculated and estimated", "over_its_transition_state_from_the_bound_molecule": {"log10_prefactor_per_second_at_250_C": 12.0, "arrhenius_activation_energy_eV_at_250_C": {"r²SCAN+rVV10": 1.41, "rev-vdW-DF2": 1.45, "optB88-vdW": 1.35, "HSE06-D3(BJ)": 1.31, "ωB97M-V": 1.12}, "log10_rate_constant_per_second": {"r²SCAN+rVV10": [-4.8, -1.6, 0.6], "rev-vdW-DF2": [-5.3, -2.0, 0.3], "optB88-vdW": [-4.1, -1.0, 1.1], "HSE06-D3(BJ)": [-3.6, -0.6, 1.4], "ωB97M-V": [-1.3, 1.3, 3.0], "spread": [4.0, 3.3, 2.7]}}, "log10_reverse_rate_constant_per_second": {"r²SCAN+rVV10": [7.2, 8.2, 8.9], "rev-vdW-DF2": [8.1, 9.0, 9.6], "optB88-vdW": [8.0, 8.9, 9.5], "HSE06-D3(BJ)": [8.2, 9.1, 9.6], "ωB97M-V": [7.5, 8.5, 9.2], "spread": [1.0, 0.9, 0.7]}, "desorption_of_its_by_product": {"log10_prefactor_per_second_at_250_C": 15.4, "arrhenius_activation_energy_eV_at_250_C": {"r²SCAN+rVV10": 0.39, "rev-vdW-DF2": 0.3, "optB88-vdW": 0.37, "HSE06-D3(BJ)": 0.33, "ωB97M-V": 0.32}, "log10_rate_constant_per_second": {"r²SCAN+rVV10": [10.7, 11.6, 12.2], "rev-vdW-DF2": [11.8, 12.5, 12.9], "optB88-vdW": [10.9, 11.8, 12.3], "HSE06-D3(BJ)": [11.4, 12.2, 12.7], "ωB97M-V": [11.5, 12.3, 12.8], "spread": [1.1, 0.9, 0.7]}}, "log10_chance_that_a_colliding_molecule_reacts_before_it_leaves": {"r²SCAN+rVV10": [-9.5, -8.6, -8.0], "rev-vdW-DF2": [-13.2, -11.6, -10.5], "optB88-vdW": [-8.9, -8.1, -7.6], "HSE06-D3(BJ)": [-8.1, -7.5, -7.0], "ωB97M-V": [-5.9, -5.7, -5.5], "spread": [7.3, 5.9, 5.0]}, "log10_rate_per_site_per_second_if_it_were_the_only_reaction": {"r²SCAN+rVV10": [-5.4, -4.4, -3.8], "rev-vdW-DF2": [-9.0, -7.4, -6.4], "optB88-vdW": [-4.8, -3.9, -3.4], "HSE06-D3(BJ)": [-4.0, -3.3, -2.9], "ωB97M-V": [-1.8, -1.5, -1.4], "spread": [7.2, 5.9, 5.0]}}, {"equation": "[C₆H₆N]* + Ru(tmm)(CO)₃ → [C₆H₆N]Ru(tmm)(CO)₂* + CO, where the inhibitor's group is in square brackets", "vibrations": "calculated and estimated", "over_its_transition_state_from_the_bound_molecule": {"log10_prefactor_per_second_at_250_C": 12.4, "log10_rate_constant_per_second": {"r²SCAN+rVV10": [-7.1, -3.4, -0.8], "rev-vdW-DF2": [-6.5, -2.9, -0.4], "optB88-vdW": [-6.0, -2.5, -0.1], "HSE06-D3(BJ)": [-7.5, -3.7, -1.1], "ωB97M-V": [-6.3, -2.7, -0.3], "spread": [1.5, 1.2, 1.0]}}, "log10_rate_per_site_per_second_if_it_were_the_only_reaction": {"r²SCAN+rVV10": [-7.7, -6.2, -5.3], "rev-vdW-DF2": [-10.2, -8.4, -7.1], "optB88-vdW": [-6.7, -5.4, -4.6], "HSE06-D3(BJ)": [-8.0, -6.4, -5.5], "ωB97M-V": [-6.9, -5.5, -4.7], "spread": [3.5, 3.0, 2.5]}}]}}, "run_times": ["annealing of the layer with the learned potential PET-MAD and D3(BJ), 2 runs (107 to 121 atoms): 427 to 605 s each on 16 vCPUs (AMD EPYC).", "search for the precursor's poses on the layer with the learned potential PET-MAD and D3(BJ), 2 runs (124 to 138 atoms): 885 to 992 s each on 16 vCPUs (AMD EPYC).", "search for the precursor's reaction in the layer with the learned potential PET-MAD and D3(BJ), 4 runs (124 to 138 atoms): 2,425 to 3,020 s each on 16 vCPUs (AMD EPYC, Intel Xeon).", "r²SCAN+rVV10 relaxation of a molecule in the DFT code, with the learned potential PET-MAD choosing the steps, 2 runs (2 to 17 atoms): 14 to 42 s each on 8 vCPUs (AMD EPYC).", "r²SCAN+rVV10 single point of a molecule in the DFT code, with a search for lower electronic states, 2 runs (2 to 17 atoms): 18 to 45 s each on 8 vCPUs (AMD EPYC).", "r²SCAN+rVV10 relaxation, with the learned potential PET-MAD choosing the steps, 20 runs (107 to 138 atoms): 30 to 307 s each on 16 vCPUs (AMD EPYC, Intel Xeon).", "anneals by molecular dynamics, and relaxations with a learned potential, and not DFT, 6 runs (124 to 138 atoms): 48 to 199 s each on one shared H100.", "r²SCAN+rVV10 single point, with a search for lower electronic states, 16 runs (107 to 138 atoms): 167 to 721 s each on 16 vCPUs (AMD EPYC, Intel Xeon).", "r²SCAN+rVV10 search for a saddle in the DFT code, with the learned potential PET-MAD choosing the steps, 7 runs (124 to 138 atoms): 290 to 1,624 s each on 16 vCPUs (AMD EPYC, Intel Xeon).", "rev-vdW-DF2 single point, with a search for lower electronic states, 2 runs (107 to 121 atoms): 172 to 254 s each on 16 vCPUs (Intel Xeon).", "optB88-vdW single point, with a search for lower electronic states, 2 runs (107 to 121 atoms): 160 to 191 s each on 16 vCPUs (Intel Xeon).", "HSE06-D3(BJ) single point, with a search for lower electronic states, 2 runs (107 to 121 atoms): 429 to 646 s each on 16 vCPUs (AMD EPYC, Intel Xeon).", "ωB97M-V single point, with a search for lower electronic states, 2 runs (107 to 121 atoms): 1,476 to 3,479 s each on 16 vCPUs (AMD EPYC, Intel Xeon).", "rev-vdW-DF2 single point of a molecule in the DFT code, with a search for lower electronic states, 2 runs (2 to 17 atoms): 12 to 36 s each on 8 vCPUs (AMD EPYC).", "optB88-vdW single point of a molecule in the DFT code, with a search for lower electronic states, 2 runs (2 to 17 atoms): 10 to 38 s each on 8 vCPUs (AMD EPYC).", "HSE06-D3(BJ) single point of a molecule in the DFT code, with a search for lower electronic states (17 atoms): 16 s on one H200.", "ωB97M-V single point of a molecule in the DFT code, with a search for lower electronic states (17 atoms): 24 s on one H200.", "HSE06-D3(BJ) single point of a molecule in the DFT code, with a search for lower electronic states (2 atoms): 11 s on 8 vCPUs (AMD EPYC).", "ωB97M-V single point of a molecule in the DFT code, with a search for lower electronic states (2 atoms): 28 s on 8 vCPUs (AMD EPYC).", "rev-vdW-DF2 single points on 7 structures in the DFT code, with a search for lower electronic states, 2 runs (124 to 138 atoms): 483 to 1,450 s each on 16 vCPUs (AMD EPYC, Intel Xeon).", "optB88-vdW single points on 7 structures in the DFT code, with a search for lower electronic states, 2 runs (124 to 138 atoms): 388 to 1,078 s each on 16 vCPUs (AMD EPYC, Intel Xeon).", "HSE06-D3(BJ) single points on 7 structures in the DFT code, with a search for lower electronic states, 2 runs (124 to 138 atoms): 3,705 to 10,644 s each on 16 vCPUs (AMD EPYC, Intel Xeon).", "ωB97M-V single points on 7 structures in the DFT code, with a search for lower electronic states, 2 runs (124 to 138 atoms): 16,403 to 22,970 s each on 16 vCPUs (AMD EPYC, Intel Xeon).", "r²SCAN+rVV10 force constants by finite differences in the DFT code, 5 runs (107 to 124 atoms): 480 to 1,381 s each on 16 vCPUs (AMD EPYC, Intel Xeon).", "r²SCAN+rVV10 force constants by finite differences in the DFT code (17 atoms): 810 s on 8 vCPUs (AMD EPYC)."]}